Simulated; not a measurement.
{"subject": "Segregation of Ag in place of Al to the Σ5 (310)[001] symmetric tilt boundary of Al3Sc (L12)", "series": ["Guests in place of Al at the Σ5 (310)[001] symmetric tilt boundary of Al3Sc (L12), in which the guest changes", "Ag in place of Al at the grain boundaries of Al3Sc (L12), in which the boundary changes"], "method": "Plane-wave PAW r²SCAN, at a cutoff of 420 eV, with no spin–orbit coupling, zero-point energy or entropy. The periodic cell has 176 sites and one guest for every 1.06 nm² of the boundary, 8.2 Å from its images. Its size is fixed, and its second boundary, whose atoms are held, is 14.6 Å away. The learned potential PET-MAD proposed forms at the boundary from 97 starts. r²SCAN relaxed 6 of those forms, mostly the likeliest to be lowest. The perfect crystal, in a cell of 108 sites, was searched likewise. Throughout, the perfect crystal included, the guest replaces one Al atom. It may prefer another sort of site, which isn't compared here. A guest beside a vacancy wasn't tried, and a large one may lie lower there. Relaxations ran to 0.015 eV/Å, looser than the program's default, on 4 k-points with a Gaussian smearing of 0.25 eV. Each energy is a single point on 19 k-points, at a smearing of 0.15 eV, with a search for lower electronic states, extrapolated to no smearing. In those the program solves a few k-points and interpolates to the rest, which isn't its default, and the search's trials take a coarser mesh. The other cells' meshes are about as dense. The other methods are such single points on r²SCAN's lowest structures, scaled to their own volume of Al3Sc: PBEsol (330 eV, lengths × 0.9961) and RPBE (330 eV, lengths × 1.0128). Neighbours are an element's atoms up to 1.25 times as far as its nearest. A Bader charge is left out where the program warned that the basins are ill-defined. A segregation energy is a form's energy less that of the guest's lowest form in the perfect crystal, so a negative one means that the boundary binds it. Whether the guest would dissolve or precipitate isn't tested.", "known_errors": "In our tests on 6 cases in conducting compounds, twice the area moved the lowest segregation energy by 0.03 eV on average (3% of the mean size, and at most 0.05 eV), and the change in the work of separation by 0.02 eV on average (2% of the mean size, and at most 0.03 eV). Harder searches on other potentials found a form over 0.05 eV lower, in the bulk or at the boundary, in 1 of 20 random cases, and on the faces in 1 of 20. The wider cells were of NiAl, RuAl and TiN, the searches were in those, ZrN and TaN, and neither had a silicide or an antisite.", "lab_check": "Too few measurements could be compared to pass or fail our segregation energies in conducting compounds. Against the only one, a loosely measured free energy in NiAl, r²SCAN bound the guest too strongly, by 438% of the measured size.", "clean_boundary": {"method": "r²SCAN", "crystal": "L12", "sigma": 5, "disorientation_deg": 36.87, "energy_J_m2": 0.948, "excess_volume_A": 0.36, "work_of_separation_J_m2": 2.34, "roomiest_hole_radius_A": 2.33, "roomiest_hole_radius_in_the_bulk_A": 2.04, "repeat_in_coincidence_cells": 1, "found_by": "A search of 14,203 trials on interatomic potentials, ranked by the learned PET-MAD, varied the grains' slide, the boundary's number of atoms and its repeat, at the crystal's composition. r²SCAN relaxed the lowest candidates, and this is the lowest of those that ended soundly, or the simplest that ties with it."}, "in_the_perfect_crystal": [{"form": "in place of Al", "r²SCAN": {"site_without_the_guest": {"neighbours": "4 Sc at a mean 2.89 Å and 8 Al at a mean 2.89 Å", "Voronoi_volume_A3": 17.1}, "guest_to_neighbours_A": {"Al": [2.86, 2.86, 2.87, 2.87, 2.87, 2.87, 2.87, 2.87], "Sc": [2.95, 2.95, 2.95, 2.95]}, "guest_Voronoi_volume_A3": 17.1, "largest_move_of_the_host_A": 0.06, "guest_Bader_charge_e": -1.28}}], "at_the_boundary": [{"form": "in place of Al, 0.9 Å from the plane", "such_places_per_nm2": 1.89, "r²SCAN": {"site_without_the_guest": {"neighbours": "8 Al at a mean 2.74 Å and 2 Sc at a mean 3.01 Å", "Voronoi_volume_A3": 16.8}, "guest_to_neighbours_A": {"Al": [2.67, 2.67, 2.7, 2.71, 2.71, 2.74, 2.81, 2.82], "Sc": [3.09, 3.1, 3.84]}, "guest_Voronoi_volume_A3": 16.9, "largest_move_of_the_host_A": 0.05, "segregation_energy_eV": -0.55}}, {"form": "in place of Al, 1.2 Å from the plane", "such_places_per_nm2": 1.89, "r²SCAN": {"site_without_the_guest": {"neighbours": "8 Al at a mean 2.86 Å and 3 Sc at a mean 3.01 Å", "Voronoi_volume_A3": 18.1}, "guest_to_neighbours_A": {"Al": [2.73, 2.73, 2.76, 2.76, 2.81, 2.89, 2.89, 2.94], "Sc": [3.0, 3.0, 3.39]}, "guest_Voronoi_volume_A3": 18.1, "largest_move_of_the_host_A": 0.05, "guest_Bader_charge_e": -1.23, "segregation_energy_eV": -0.26}}, {"form": "in place of Al, 0.4 Å from the plane", "such_places_per_nm2": 1.89, "r²SCAN": {"site_without_the_guest": {"neighbours": "6 Al at a mean 2.77 Å and 4 Sc at a mean 2.91 Å", "Voronoi_volume_A3": 16.7}, "guest_to_neighbours_A": {"Al": [2.6, 2.6, 2.62, 2.69, 2.78, 3.14], "Sc": [2.9, 2.9, 3.03, 3.04]}, "guest_Voronoi_volume_A3": 16.8, "largest_move_of_the_host_A": 0.06, "segregation_energy_eV": -0.24}}, {"form": "in place of Al, 2.5 Å from the plane", "such_places_per_nm2": 1.89, "r²SCAN": {"site_without_the_guest": {"neighbours": "9 Al at a mean 2.86 Å and 3 Sc at a mean 3.00 Å", "Voronoi_volume_A3": 17.0}, "guest_to_neighbours_A": {"Al": [2.64, 2.64, 2.81, 2.83, 2.83, 2.9, 2.92, 2.92, 2.98], "Sc": [3.04, 3.04, 3.15]}, "guest_Voronoi_volume_A3": 16.9, "largest_move_of_the_host_A": 0.09, "guest_Bader_charge_e": -1.59, "segregation_energy_eV": -0.24}}, {"form": "in place of Al, 0.6 Å from the plane (the tightest site)", "such_places_per_nm2": 1.89, "r²SCAN": {"site_without_the_guest": {"neighbours": "7 Al at a mean 2.74 Å and 3 Sc at a mean 2.90 Å", "Voronoi_volume_A3": 16.5}, "guest_to_neighbours_A": {"Al": [2.68, 2.71, 2.71, 2.72, 2.73, 2.73, 2.74], "Sc": [2.95, 2.97, 2.98]}, "guest_Voronoi_volume_A3": 16.6, "largest_move_of_the_host_A": 0.06, "guest_Bader_charge_e": -1.93, "segregation_energy_eV": -0.12}}, {"form": "in place of Al, 0.7 Å from the plane (the roomiest site)", "such_places_per_nm2": 1.89, "r²SCAN": {"site_without_the_guest": {"neighbours": "6 Al at a mean 2.78 Å and 4 Sc at a mean 3.04 Å", "Voronoi_volume_A3": 18.7}, "guest_to_neighbours_A": {"Al": [2.5, 2.68, 2.78, 2.78, 2.87, 2.87], "Sc": [2.92, 2.97, 3.26, 3.26]}, "guest_Voronoi_volume_A3": 18.6, "largest_move_of_the_host_A": 0.05, "guest_Bader_charge_e": -1.63, "segregation_energy_eV": -0.1}}], "lowest_form": {"segregation_energy_eV": {"r²SCAN": -0.55, "PBEsol": -0.51, "RPBE": -0.43}, "agreement": "The methods agree on the sign. In r²SCAN, PBEsol and RPBE the boundary binds the guest. They span 0.12 eV, or 22% of the largest."}, "cohesion": {"method": "The cell is parted at the weakest cut that was found for the clean boundary (others may be as weak) by 13 Å of vacuum, with a dipole correction, and relaxed. The change in the work of separation is the guest's energy on the faces less that in its lowest form at the boundary (Rice and Wang's measure), so a positive one strengthens it and a negative one embrittles it. This is ideal brittle parting, with no plasticity, and it matters only as far as the guest gathers there. r²SCAN relaxed 7 of the potential's forms on the faces.", "lab_check": "Too few measurements could be compared to pass or fail our changes to cohesion in conducting compounds. r²SCAN had the right sign for 0 of 2 guests that mechanical tests find to strengthen NiAl's boundaries, or for 2 of 2 with the guest left where the cut finds it. No other compound was checked.", "with_the_guest_in_its_lowest_form_on_or_just_under_either_face": {"form": "in place of Al, 1.3 Å beneath the outermost plane of a face that ends in Al, though open to the vacuum", "r²SCAN": {"site_without_the_guest": {"neighbours": "5 Al at a mean 2.78 Å and 2 Sc at a mean 2.88 Å"}, "guest_to_neighbours_A": {"Al": [2.76, 2.76, 2.8, 2.8, 2.91], "Sc": [2.9, 2.9]}, "largest_move_of_the_host_A": 0.06, "guest_Bader_charge_e": -0.92, "change_in_work_function_eV": 0.01, "segregation_energy_eV": -0.19}, "change_in_work_of_separation_eV_per_guest": {"r²SCAN": 0.36, "PBEsol": 0.41, "RPBE": 0.17}, "at_this_coverage": {"r²SCAN": {"J_m2": 0.05, "percent_of_the_clean_work": 2.3}}, "agreement": "The methods agree on the sign. In r²SCAN, PBEsol and RPBE it raises the work of separation of the boundary. They span 0.24 eV, or 59% of the largest."}, "with_the_guest_left_where_that_cut_finds_it": {"form": "in place of Al, 1.3 Å beneath the outermost plane of a face that ends in Al and Sc, though open to the vacuum", "r²SCAN": {"site_without_the_guest": {"neighbours": "6 Al at a mean 2.77 Å and 2 Sc at a mean 2.91 Å"}, "guest_to_neighbours_A": {"Al": [2.64, 2.67, 2.67, 2.68, 2.75, 2.76], "Sc": [2.98, 2.98]}, "largest_move_of_the_host_A": 0.09, "guest_Bader_charge_e": -1.74, "change_in_work_function_eV": -0.04, "segregation_energy_eV": -0.07}, "change_in_work_of_separation_eV_per_guest": {"r²SCAN": 0.48, "PBEsol": 0.48, "RPBE": 0.39}, "at_this_coverage": {"r²SCAN": {"J_m2": 0.07, "percent_of_the_clean_work": 3.1}}, "agreement": "The methods agree on the sign. In r²SCAN, PBEsol and RPBE it raises the work of this parting, which isn't the easiest. They span 0.09 eV, or 19% of the largest."}}, "structure": {"about": "The lowest form at the boundary, relaxed in r²SCAN, in Å, from the guest outwards. The boundary is normal to z.", "cell": [[8.173, 0.0, 0.0], [4.087, 12.923, 0.0], [0.0, 0.0, 29.149]], "atoms": "Ag 0.00 0.00 0.00; Al 0.00 1.27 2.34; Al 0.00 -0.12 -2.67; Al 0.00 -2.54 0.92; Al -2.08 -0.74 1.58; Al 2.08 -0.74 1.58; Al 0.00 2.33 -1.45; Al -2.05 1.89 0.33; Al 2.06 1.89 0.33; Sc -2.07 -1.84 -1.37; Sc 2.08 -1.84 -1.37; Sc 0.00 -1.34 3.60; Sc 0.00 3.83 1.02; Al -4.09 -0.02 -0.07; Al -2.04 1.70 -3.18; Al 2.04 1.70 -3.18; Al 0.00 -3.95 -1.31; Al 0.00 -2.70 -3.73; Al -2.04 0.61 4.22; Al 2.04 0.61 4.22; Al -2.04 3.19 2.93; Al 2.04 3.19 2.93; Al -2.04 -3.25 2.91; Al 2.05 -3.25 2.91; Al 4.09 1.25 2.33; Al -4.08 -2.54 0.93; Al -4.09 -0.10 -2.71; Al 4.09 2.34 -1.46; Al -2.04 -4.50 0.28; Al 2.04 -4.50 0.28; Sc 2.04 -0.81 -4.59; Sc -2.04 -0.81 -4.59; Sc -2.04 4.38 -1.70; Sc 2.04 4.38 -1.69; Al 0.00 1.13 -5.18; Al 0.00 3.67 -3.85; Sc 0.00 2.56 4.87; Sc -4.09 -1.34 3.62; Sc 0.00 -5.18 2.29; Sc 4.09 3.84 1.03; Al -4.08 -3.97 -1.31; Sc -2.04 -4.75 -3.13; Sc 2.04 -4.75 -3.13; Al -4.09 -2.72 -3.74; Al 0.00 -0.04 6.18; Al -2.04 -1.98 5.54; Al 2.04 -1.98 5.54; Al 0.00 -3.90 4.88; Al 0.00 5.15 3.56; Al -2.04 5.78 1.51; Al 2.05 5.78 1.51; Al 0.00 6.41 -0.27; Al 0.00 -1.48 -6.45; Al 4.09 3.67 -3.84; Al 4.09 1.13 -5.19; Al 0.00 6.19 -2.81; Sc 4.09 2.56 4.87; Sc -2.04 3.05 -5.82; Sc 2.04 3.05 -5.82; Sc -4.08 -5.18 2.29; Al 2.04 -3.41 -5.76; Al -2.04 -3.41 -5.76; Al -2.04 1.90 6.81; Al 2.05 1.90 6.81; Al 0.00 -5.30 -5.13; Al -2.04 4.50 5.51; Al 2.04 4.50 5.51; Al -4.09 -0.03 6.18; Al 2.04 0.48 -7.13; Al -2.04 0.48 -7.13; Al -2.04 5.59 -4.48; Al 2.04 5.59 -4.48; Al -4.08 -3.91 4.89; Al 4.09 5.15 3.56; Al -2.04 -5.84 4.22; Al 2.04 -5.84 4.22; Al 4.09 6.41 -0.28; Al -4.09 -1.48 -6.45; Al 4.09 6.19 -2.81; Sc 0.00 -2.62 7.50; Al 0.00 2.42 -7.76; Al 0.00 5.00 -6.43; Al 0.00 3.85 7.44; Al -2.04 -0.68 8.14; Al 2.05 -0.68 8.14; Al -4.09 -5.31 -5.14; Al -2.04 -4.55 6.82; Al 2.04 -4.55 6.81; Al 0.00 -4.04 -7.76; Sc 0.00 1.28 8.75; Sc -2.04 -2.11 -8.39; Sc 2.04 -2.11 -8.39; Sc -4.08 -2.62 7.49; Sc 0.00 6.44 6.18; Al 0.00 -0.17 -9.06; Al 4.09 2.43 -7.76; Al 4.09 5.00 -6.43; Al 4.09 3.85 7.45; Sc 2.04 -5.98 -7.08; Sc -2.04 -5.98 -7.08; Al -4.09 -4.04 -7.75; Al -2.04 4.36 -8.39; Al 2.04 4.36 -8.39; Sc 4.09 1.28 8.75; Sc 4.09 6.44 6.18; Al -4.09 -0.17 -9.06; Sc -2.04 1.78 -9.71; Sc 2.04 1.78 -9.71; Al -2.04 3.19 9.38; Al 2.05 3.19 9.38; Al 0.00 -1.27 10.09; Al -2.04 5.80 8.12; Al 2.05 5.80 8.12; Al -2.04 -3.30 9.44; Al 2.05 -3.30 9.44; Al 0.00 -5.19 8.82; Al 0.00 -2.75 -10.35; Al -2.04 0.64 10.73; Al 2.04 0.64 10.73; Al -2.04 -4.68 -9.68; Al 2.04 -4.68 -9.68; Al -4.09 -1.27 10.09; Al 0.00 3.73 -10.34; Al 0.00 6.31 -9.03; Al -4.08 -5.19 8.82; Al -2.04 -0.81 -11.01; Al 2.04 -0.81 -11.01; Sc 0.00 5.13 9.99; Al -4.08 -2.75 -10.35; Al 0.00 2.61 11.40; Al 0.00 1.15 -11.65; Al 4.09 3.73 -10.34; Al 4.09 6.31 -9.03; Sc 4.09 5.13 9.99; Sc 0.00 -3.86 11.44; Al -2.04 -1.87 11.77; Al 2.05 -1.87 11.77; Al 4.09 2.61 11.40; Al 4.09 1.15 -11.65; Al -2.04 -5.90 10.84; Al 2.04 -5.90 10.84; Sc -2.04 5.68 -10.96; Sc 2.05 5.68 -10.96; Sc -4.08 -3.86 11.44; Al -2.04 3.08 -12.24; Al 2.05 3.08 -12.24; Al 0.00 -5.33 -11.65; Al -2.04 4.42 11.87; Al 2.05 4.42 11.87; Sc 0.00 -0.07 12.88; Sc -2.04 -3.40 -12.28; Sc 2.05 -3.40 -12.28; Al 0.00 -1.45 -13.07; Al -2.04 1.97 13.10; Al 2.05 1.97 13.10; Al -4.08 -5.33 -11.65; Sc -4.09 -0.07 12.88; Sc -2.04 0.51 -13.55; Sc 2.05 0.51 -13.55; Al -4.08 -1.45 -13.07; Al 0.00 5.08 -13.00; Al -2.04 -4.64 13.27; Al 2.05 -4.64 13.27; Al 0.00 2.44 -14.26; Al 4.09 5.08 -13.00; Sc 0.00 6.15 13.23; Al -2.04 -2.08 14.30; Al 2.05 -2.08 14.30; Al 0.00 -4.09 -14.29; Al 4.09 2.44 -14.26; Al -2.04 -6.05 -13.64; Al 2.05 -6.05 -13.64; Sc 4.09 6.15 13.23; Al -2.04 4.34 14.51; Al 2.05 4.34 14.51; Al -4.09 -4.09 -14.29"}, "run_times": ["relaxations with the learned potential PET-MAD, which propose the guest's sites, 3 runs (108 to 176 atoms): 125 to 257 s each on 16 vCPUs (AMD EPYC, Intel Xeon).", "r²SCAN relaxation, 19 runs (108 to 176 atoms): 67 to 1,001 s each on 8 vCPUs (AMD EPYC, AMD EPYC 9755, Intel Xeon 6975P-C, Intel Xeon Platinum 8259CL).", "r²SCAN single point, with a search for lower electronic states, in the DFT code, 2 runs (108 atoms): 339 to 361 s each on 8 vCPUs (AMD EPYC).", "PBEsol stresses of the perfect crystal, for its lattice, in the DFT code (4 atoms): 5 s on 16 vCPUs (AMD EPYC).", "PBEsol single point, with a search for lower electronic states, in the DFT code, 2 runs (108 atoms): 101 to 112 s each on 8 vCPUs (AMD EPYC, Intel Xeon).", "RPBE stresses of the perfect crystal, for its lattice, in the DFT code (4 atoms): 5 s on 16 vCPUs (AMD EPYC).", "RPBE single point, with a search for lower electronic states, in the DFT code, 2 runs (108 atoms): 108 to 117 s each on 8 vCPUs (AMD EPYC, Intel Xeon).", "r²SCAN single point, with a search for lower electronic states, in the DFT code, 7 runs (176 atoms): 497 to 1,092 s each on 16 vCPUs (AMD EPYC).", "PBEsol single point, with a search for lower electronic states, in the DFT code, 5 runs (176 atoms): 21 to 51 s each on one H100.", "RPBE single point, with a search for lower electronic states, in the DFT code, 5 runs (176 atoms): 22 to 30 s each on one H100.", "r²SCAN single point, with a search for lower electronic states, in the DFT code, 4 runs (176 atoms): 59 to 68 s each on one H100."]}